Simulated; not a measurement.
{"formula": "Ca4AgInN2", "space_group": "Amm2", "property": "orbital make-up of the electronic states", "method": {"name": "r²SCAN, with Löwdin's projections of the states", "program": "our DFT code", "known_error": "In our tests on 61 crystals, our DFT code and VASP agreed within 0.05 eV on a centre and 1 point on a share nine times in ten, but another choice of orbitals often changes a share by 10 to 60% of itself, and typically moves a centre by 0.1 eV, or by 0.3 for an early metal's d and 0.7 for a metal's p."}, "notes": ["Our DFT code projects the states on free atoms' orbitals, made orthogonal by Löwdin's method, and our own script averages over energy, so counts and shares are approximate.", "A shell's centre is the mean energy of the middle 80% of its filled states, over all its element's atoms, and its marks are the means around their 10% and 90% points. Its count includes its share of the bonds, so a formally empty shell has one too.", "What a shell has below the lowest energy that is counted, as in the 2s bands of N, O and F, is left out, so its count can be short.", "Energies are from the Fermi level, and states are counted down to −12 eV, or −17 for In 5s. A shell may have gaps between its marks, so its centre is a mean and needn't be a level. Weight in a distant band can pull a mark far out, and the centre too.", "Densities of states are of both spins, and are converged to about 5%, except beside narrow peaks and in dips. Those at the Fermi level are averaged over about 0.1 eV, so beside a steep edge they take in its tail.", "The rest of the states lies in shells that aren't named, such as most elements' outer s, or in no orbital, as between the atoms. Most metals' empty p shells aren't projected on, so their neighbours' counts and shares take in part of that weight.", "The empty d shell of Ca is projected on for the shares, and not for the counts.", "The d shell of Ca is wide enough to take in part of the neighbours' states, so its weight at the Fermi level can be too high.", "These states are calculated without spin–orbit coupling, which would split In 5p."], "values": {"filled_shells": {"Ag 4d": {"electrons_per_atom": 9.9, "centre_eV": -4.85, "lower_mark_eV": -5.2, "upper_mark_eV": -4.4}, "In 5s": {"electrons_per_atom": 1.6, "centre_eV": -5.35, "lower_mark_eV": -7.0, "upper_mark_eV": -2.0}, "In 5p": {"electrons_per_atom": 2.7, "centre_eV": -1.67, "lower_mark_eV": -4.7, "upper_mark_eV": -0.3}, "N 2p": {"electrons_per_atom": 4.8, "centre_eV": -1.61, "lower_mark_eV": -2.5, "upper_mark_eV": -1.1}}, "states_at_the_fermi_level_per_eV_per_atom": 0.24, "mean_states_per_eV_per_atom_in_ranges_from_the_fermi_level": {"−1.5 to 0 eV": 0.63, "−0.3 to 0 eV": 0.2, "0 to 0.3 eV": 0.39, "0 to 1.5 eV": 0.27}, "shares_at_the_fermi_level_percent": {"In 5p": 42, "Ca 3d": 23, "N 2p": 9, "In 5s": 2, "Ag 4d": 2, "the rest": 22}, "states_at_the_fermi_level_per_eV_per_atom_of_its_element": {"Ca 3d": 0.11, "Ag 4d": 0.032, "In 5s": 0.035, "In 5p": 0.81, "N 2p": 0.083}}, "structure": {"cell": {"a": 4.987, "b": 3.515, "c": 19.474}, "sites": [["Ca", "2a", 0, 0, 0], ["Ca", "2a", 0, 0, 0.1649], ["Ca", "2b", 0.5, 0, 0.3972], ["Ca", "2b", 0.5, 0, 0.5637], ["Ag", "2a", 0, 0, 0.8126], ["In", "2b", 0.5, 0, 0.7487], ["N", "2a", 0, 0, 0.5833], ["N", "2b", 0.5, 0, 0.9785]], "relaxed_in": "r²SCAN", "starting_structure": "a calculated one from the Open Quantum Materials Database"}, "ground_state": {"method": "r²SCAN", "program": "our DFT code", "energy_above_hull_meV_per_atom": 31, "magnetic_order": "none"}, "notes_on_the_results": {"notes": ["Within 1.5 eV of the Fermi level the density of states, per eV and atom and averaged over about 0.1 eV, is highest (2.09) at −1.35 eV. It stays above half of that from −1.73 to −1.18 eV, which reaches beyond those 1.5 eV. Within 1.5 eV of the Fermi level it is lowest (0.11) at the upper end of that range."]}, "run_times": {"this_property": ["Our DFT code, r²SCAN single point with density of states, 2 runs (8 atoms, 700 k-points, 4,693-point k-mesh for the density of states): 61 to 63 s each on 16 vCPUs (AMD EPYC).", "Of these, the runs added for the analysis of the shells (methods run: r²SCAN) used 17 vCPU-minutes.", "Of these, the runs added for the analysis of the Fermi level (methods run: r²SCAN) used 16 vCPU-minutes.", "A calculation may also rest on runs that weren't added for it."]}}